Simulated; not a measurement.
{"formula": "KTaO3", "space_group": "Pm-3m", "property": "the gap in a hybrid whose share of exact exchange follows the crystal's screening", "method": {"name": "a dielectric-dependent hybrid, starting from the crystal as relaxed in r²SCAN", "program": "dft", "run_in": "DD-r²SCANH with spin–orbit coupling", "in_general": "DD-r²SCANH is r²SCAN with a share 1/ε∞ of exact exchange at every range. Elements beyond Ni bring spin–orbit coupling, except beside some lanthanides. Zero-point motion, narrowing wide gaps by up to 1 eV, is omitted. Allowing for both, over 39 solids (Riemelmoser et al., 2026, Nat. Commun. 17, 8323) its mean error was 0.1 eV for gaps under 4.5 eV and 0.4 above. HSE06 rivals it only below 2 eV. The DFT code gives the permittivity and the levels, and our own scripts find the band edges among them.", "caveats": ["This hybrid has no fitted number, but its authors chose r²SCAN as its base by agreement with measured band gaps, and this crystal may have been among those compared."]}, "notes": ["The DFT code calculated the crystal as relaxed in r²SCAN, with no atom moved, in the dielectric-dependent hybrid DD-r²SCANH, which here is r²SCAN with 20.4% exact exchange at every range.", "That share is the inverse of the electronic permittivity, which by perturbation theory in r²SCAN is 4.91."], "structure": {"cell": {"a": 3.99}, "sites": [["K", "1a", 0, 0, 0], ["Ta", "1b", 0.5, 0.5, 0.5], ["O", "3c", 0, 0.5, 0.5]], "relaxed_in": "r²SCAN", "starting_structure": "a measured one from the Crystallography Open Database"}, "values": {"band_gap_by_DD-r²SCANH_in_eV": 4.12, "excess_of_the_least_direct_gap_over_the_band_gap_by_DD-r²SCANH_in_eV": 0.57, "electronic_permittivity_by_r²SCAN": 4.91}, "notes_on_the_results": {"notes": ["Band gap in DD-r²SCANH, with spin–orbit coupling: 4.12 eV, indirect, from R to Γ. The least direct gap is 4.69 eV, at Γ. Without the coupling the band gap is 4.26 eV."]}, "run_times": {"this_calculation": ["r²SCAN DFPT permittivity and Born charges with their ground state (5 atoms, 128 k-points, 128-point k-mesh for the field's response in a reduced basis): 72 s on 4 vCPUs (Intel Xeon).", "r²SCAN-based global hybrid single point (5 atoms, 128 k-points): 10 s on 16 vCPUs (Intel Xeon).", "r²SCAN-based global hybrid+SOC single point (5 atoms, 128 k-points): 42 s on 16 vCPUs (Intel Xeon).", "Together these used 19 vCPU-minutes."]}}